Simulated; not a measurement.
{"formula": "AuCrSe2", "space_group": "R-3m", "property": "lattice thermal conductivity", "of": {"temperature_K": 600}, "method": {"name": "the phonons' Boltzmann equation by relaxation times, with three-phonon and isotope scattering but none by spins, and wave-like tunnelling between branches, on forces from r²SCAN", "program": "The DFT code and phono3py 4.13, with our own scripts for the force constants", "known_error": "In our tests near 300 K, some in PBEsol, crystals that were too anharmonic for this method or had imaginary modes came out at 0.3 to 4 times the measured value."}, "notes": ["The crystal is taken as perfectly ordered, and any mixing of its elements on one kind of site, as in a solid solution, would usually lower the conductivity, and greatly if their masses differ widely.", "The forces are those of the antiferromagnetic state that was calculated, at 0 K. Heat that the spins carry is left out, and so is their scattering of phonons. That scattering would lower the lattice's part, above all where the spins are disordered. In our test at 300 K, MnF₂, MnO and MnTe, and NiO and Fe₂O₃ with a U, came out at 0.7 to 1.4 times their measured conductivities, but Cr₂O₃ at 3.4 times.", "Wavevectors q are in the reciprocal axes of the conventional cell.", "The values leave out spin–orbit coupling.", "The remaining notes are on the crystal's structure and ground state.", "With spin–orbit coupling a gap in r²SCAN is usually too narrow, so it needn't be nearer the real one than the gap without.", "r²SCAN can choose the wrong magnetic order, or give one to a crystal that really has none."], "caution": "Some of these results are doubtful; see the notes after them.", "values": {"conductivity_W_per_m_K": null}, "structure": {"cell": {"a": 3.727, "c": 22.434}, "sites": [["Au", "3a", 0, 0, 0], ["Cr", "3b", 0, 0, 0.5], ["Se", "6c", 0, 0, 0.1076]], "relaxed_in": "r²SCAN", "starting_structure": "a calculated one from the Alexandria database"}, "ground_state": {"method": "r²SCAN", "program": "dft", "energy_above_hull_meV_per_atom": 0, "magnetic_order": "antiferromagnetic"}, "notes_on_the_results": {"notes": ["The conductivity isn't settled, since the fitted force constants give imaginary phonons, among them one of 5i cm⁻¹ at q = (0, 1/2, 1) (in the Brillouin zone of R-3m), moving the atoms mostly perpendicular to c, with 97% of its kinetic energy on Au, which may be the fit's error or a real instability.", "With the imaginary modes simply left out, phono3py gives 2.6 W/(m K) at 600 K, as a mean over directions, with principal values from 2.4 to 2.9. That is by relaxation times and tunnelling, and without four-phonon scattering. It may be far off, and counts as no value. In our test in DFT, five real crystals with modes of up to 110i cm⁻¹ came out at 0.3 to 1.9 times their measured conductivities.", "Its harmonic spectrum, by frozen waves, leaves it unsettled whether any mode is imaginary. The lowest came out at 1i cm⁻¹ at q = (0, 1/2, 1).", "The remaining notes are on the crystal's structure and ground state.", "Without a U, the gap in r²SCAN of a compound with moments on an open d shell can be several times too narrow."]}, "run_times": {"this_property": ["Drawing of randomly displaced supercells: 1 s on 4 vCPUs (AMD EPYC).", "r²SCAN single point, 80 runs (spin-polarised): from 15 s (24 atoms, 18 k-points) to 72 s (40 atoms, 24 k-points) on 16 vCPUs (AMD EPYC), summing to 38 min.", "r²SCAN single point, 2 runs (24 atoms, 10 k-points, spin-polarised): 33 to 35 s each on 4 vCPUs (AMD EPYC).", "PBEsol+U single point, 13 runs (8 atoms, spin-polarised): from 5 s (25 k-points, light settings) to 16 s (64 k-points) on 4 vCPUs (AMD EPYC), summing to 2.3 min.", "PBEsol+U search for the lowest filling of the orbitals, 2 runs (8 atoms, 16 k-points, spin-polarised, light settings): 5 s each on 4 vCPUs (AMD EPYC).", "PBEsol+U relaxation (8 atoms, 128 k-points, spin-polarised, 5 steps): 21 s on 4 vCPUs (AMD EPYC).", "PBEsol+U single point with band energies, 3 runs (8 atoms, 200 k-points, spin-polarised): from 17 s (bands at 22 k-points) to 29 s (bands at 89 k-points) on 4 vCPUs (AMD EPYC), summing to 64 s.", "PBEsol+U DFPT permittivity and Born charges with their ground state (8 atoms, 169 k-points, further k-points of its own for the field's response, spin-polarised): 54 s on 16 vCPUs (AMD EPYC).", "phono3py, harmonic phonons, after a fit of force constants to given forces (4 atoms, 3,969 q-points): 6 s on 16 vCPUs (Intel Xeon).", "phono3py, phonon Boltzmann transport by relaxation times with three-phonon scattering, after a fit of force constants to given forces (4 atoms, 3,969 q-points): 2.8 min on 16 vCPUs (Intel Xeon).", "Together these used 12 vCPU-hours."]}}